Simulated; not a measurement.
{"material": "amorphous SiO₂/largely crystalline HfO₂ with an oxide layer of 50% Ba and 50% Y, at 3.6×10¹⁴ cations/cm²", "family": "thinner and thicker dipole layers between amorphous silica and largely crystalline hafnia", "design": {"dopant": "Y", "codopant": "Ba", "share": 50, "cations": 4}, "added_cations_1e14_per_cm2": {"Ba": 1.81, "Y": 1.81}, "method": "Learned potentials made this structure. NEP89 quenched the two films, and PET-MAD relaxed them, and then, with every mass set to 25 u, melted the middle of the stack at 5000 K, held it at 3200 K for 4.5 ps, cooled it to 1400 K in 9 ps and then to 100 K, and relaxed it. r²SCAN at 500 eV (PAW, Γ point, dipole correction) then relaxed it for up to 12 steps, towards 0.12 eV/Å. Atoms tagged 0 stayed where the potentials put them, and those tagged 2 moved as one body. The undoped stacks' and crystalline oxides' values were calculated beforehand in the DFT code, with the same PAW files. A threshold shift is the vacuum step of a blank, which is the same stack with a layer of HfO₂, less this stack's. The blank's layer has as many cations as this one. What HSE06 adds to the blank is taken from a blank with eight. No cell was tested for whether bonds still join the silica to the hafnia.", "check_against_measurements": "At this dose the method failed its check. With La, Al and Y, mean shifts from the blank were 0.165 V off, where predicting no shift gives 0.166, though the three came out in the measured order. From the stack with no layer, which wasn't the check's zero, they were 0.05 V off. The measured values were interpolated or scaled from other doses, and the other elements and quantities are unchecked at this one. No measured shift was compared for Ba. Measured with Y alone, in other stacks: −0.14 V for 0.1 nm of its oxide, and −0.22 V for 0.7 nm (Zheng et al., IEEE Transactions on Electron Devices, 2022).", "limits": "There is no silicon channel, gate metal or fixed charge, and the layer was put at the interface by hand. The potentials have no explicit long-range electrostatics. PET-MAD's energies favour large dipoles more than r²SCAN's do, so it probably exaggerates differences between layers. The slab's free faces can set its gap. The melt's height is fixed by an assumed volume for each oxide, which the added thickness mostly repeats.", "note": "This is one small glass. Its step scatters from glass to glass by 0.6 to 1.2 V, depending on the layer, so only the mean of many is a prediction. A state's shares are as the DFT code divides it among the atoms, and another division would give other shares.", "zero_of_the_shifts": "The blank only adds HfO₂ to HfO₂, which should shift nothing, yet its vacuum step lies 0.21 ± 0.05 V from that of the stack with no layer, for an unknown cause. So the zero of these shifts is unsure by about that much, and those from the blank were mostly more negative than the measured ones.", "threshold_shift_of_all_cells_V": {"mean": -0.535, "standard_error": 0.074, "cells": 128, "mean_from_the_stack_with_no_layer": -0.322}, "r2SCAN": {"vacuum_step_hafnia_less_silica_eV": -0.066, "slab_gap_eV": 4.086, "highest_filled_state_shares": {"O": 0.96, "Si": 0.0, "Hf": 0.04, "Y": 0.0, "Ba": 0.0}, "lowest_empty_state_shares": {"O": 0.69, "Si": 0.23, "Hf": 0.03, "Y": 0.02, "Ba": 0.03}, "threshold_shift_V": -1.331, "largest_force_left_eV_per_angstrom": 0.09, "dopants": {"Ba": {"effective_coordination_number": 5.21, "oxygen_bond_angstrom": 2.676, "share_of_its_oxygens_on_Si": 0.58, "share_of_its_oxygens_on_Hf": 0.67}, "Y": {"effective_coordination_number": 4.95, "oxygen_bond_angstrom": 2.26, "share_of_its_oxygens_on_Si": 0.33, "share_of_its_oxygens_on_Hf": 0.67}}, "Si_O_Si_bridges": 44, "oxygens_on_one_Si": 8, "O_O_bonds": 0}, "structure_from_the_learned_potentials": {"cell_angstrom": [10.5, 10.5, 28.0], "elements": "O Si Si Si O O O Si O O O Si Si O Si O Si Si Si O Si O O Si O O O Si Si O O O O O Si O O Si O O Si O O O O Si O O Si O O O O Si O Si O O O Si Si O O Si O O O O O O O O O O O O O O O Hf O O O Hf O O O Hf O O Hf O Hf O O O O Hf O O O Hf O O Hf O O Hf Hf Hf O O O Hf O Hf O O O O O Hf Hf Hf Hf O O O Hf Hf O O Hf O O O Hf Hf Hf O Hf O O O O O O O O Y Ba Ba Y", "tags": "001111000001101110010001101001100011101001111100110101001111100011011110122121111112121212212111211222211221211221212212121221111222122211212221111111111", "positions_angstrom": [[3.377, 3.662, 5.876], [4.443, 4.417, 6.859], [7.135, 6.552, 9.056], [2.646, 5.779, 15.532], [8.23, 9.558, 11.916], [1.896, 6.902, 12.188], [4.053, 10.207, 8.324], [3.452, 9.07, 7.321], [10.32, 10.194, 5.689], [0.429, 7.787, 6.972], [9.6, 4.135, 7.187], [1.807, 10.452, 13.081], [5.163, 0.616, 9.108], [0.727, 4.237, 5.232], [5.421, 5.087, 11.264], [2.058, 1.447, 12.338], [0.951, 7.963, 11.405], [1.226, 7.245, 8.321], [0.24, 4.218, 8.305], [4.172, 6.053, 11.458], [5.361, 7.169, 6.804], [0.87, 9.965, 8.144], [9.397, 2.346, 5.198], [8.43, 8.062, 11.417], [0.771, 1.225, 9.99], [4.699, 8.564, 6.417], [8.022, 2.275, 10.611], [9.644, 3.925, 5.6], [10.428, 0.563, 8.819], [1.528, 9.431, 11.818], [8.913, 0.164, 9.367], [4.219, 6.012, 6.737], [7.773, 5.666, 7.831], [6.551, 6.678, 5.812], [1.284, 2.209, 11.144], [4.056, 1.642, 9.674], [9.95, 3.892, 9.677], [0.819, 9.331, 6.644], [9.505, 5.785, 16.592], [2.749, 7.837, 8.159], [1.814, 3.294, 6.078], [8.132, 7.569, 9.843], [6.921, 0.679, 17.152], [3.187, 10.363, 13.916], [6.174, 4.818, 12.69], [3.431, 6.776, 12.715], [6.019, 4.172, 6.467], [0.948, 5.666, 8.417], [7.52, 0.944, 9.722], [6.193, 0.105, 10.335], [9.992, 1.498, 7.566], [7.449, 7.038, 12.232], [1.41, 1.772, 5.668], [3.752, 3.204, 9.761], [2.364, 9.515, 6.193], [7.235, 5.285, 6.322], [6.113, 7.736, 15.305], [2.255, 3.325, 10.438], [0.856, 7.805, 9.798], [9.165, 3.39, 11.003], [7.616, 5.574, 12.864], [4.112, 3.984, 8.384], [5.928, 7.349, 8.332], [10.37, 1.303, 5.984], [6.465, 5.501, 10.112], [10.431, 2.793, 11.879], [1.483, 3.366, 7.676], [9.943, 7.631, 11.876], [6.512, 1.349, 8.418], [8.63, 4.56, 11.998], [4.795, 3.635, 10.932], [8.346, 4.826, 5.205], [8.092, 5.71, 14.369], [3.384, 5.331, 20.984], [10.383, 0.08, 20.981], [7.529, 3.2, 17.732], [6.883, 7.859, 20.794], [8.642, 1.718, 15.1], [1.676, 6.069, 19.102], [3.184, 10.065, 18.302], [5.16, 3.827, 18.749], [5.111, 0.948, 19.027], [0.528, 10.351, 14.06], [10.384, 3.857, 22.37], [8.619, 5.919, 19.221], [8.632, 2.564, 22.741], [4.368, 2.578, 16.136], [1.634, 1.194, 21.264], [9.081, 8.602, 15.142], [5.133, 7.816, 22.75], [3.384, 3.856, 22.367], [6.16, 0.034, 14.116], [5.135, 1.193, 21.264], [3.672, 5.931, 16.86], [7.146, 8.366, 17.588], [3.974, 8.853, 16.356], [3.382, 2.605, 20.78], [6.758, 9.954, 18.734], [1.598, 0.604, 19.224], [1.637, 5.004, 22.801], [3.384, 0.078, 20.978], [8.634, 6.449, 21.281], [1.633, 2.563, 22.735], [6.654, 5.875, 17.031], [3.437, 5.072, 18.77], [8.634, 10.26, 22.798], [10.384, 5.333, 20.988], [5.25, 7.511, 17.283], [10.383, 9.113, 22.377], [0.021, 9.836, 18.896], [10.203, 0.088, 17.077], [5.134, 2.562, 22.736], [10.376, 2.609, 20.783], [8.924, 1.66, 17.02], [5.134, 5.003, 22.8], [8.033, 7.128, 15.973], [10.375, 7.86, 20.795], [8.631, 7.817, 22.756], [8.657, 0.403, 19.139], [6.882, 2.607, 20.781], [2.088, 4.234, 15.495], [8.633, 1.196, 21.267], [6.898, 4.919, 18.694], [5.136, 6.445, 21.278], [6.885, 3.856, 22.369], [9.817, 8.138, 17.888], [5.166, 6.293, 19.12], [4.23, 8.12, 12.963], [4.835, 9.148, 14.529], [3.384, 9.112, 22.373], [6.886, 5.332, 20.986], [1.635, 10.259, 22.795], [10.31, 6.332, 18.268], [5.133, 10.258, 22.796], [1.631, 7.817, 22.748], [8.636, 5.005, 22.802], [5.638, 2.259, 17.579], [2.127, 2.561, 16.738], [6.884, 9.111, 22.376], [0.112, 2.76, 16.84], [1.634, 6.446, 21.278], [6.885, 0.078, 20.981], [3.381, 7.856, 20.793], [2.642, 0.645, 16.756], [3.449, 5.9, 14.094], [4.929, 8.975, 18.705], [2.519, 3.423, 18.362], [1.49, 6.887, 15.643], [1.69, 8.83, 18.071], [0.753, 8.976, 15.909], [4.72, 2.138, 13.624], [10.076, 4.079, 14.654], [8.411, 10.306, 13.974]]}, "structure_after_r2SCAN": {"cell_angstrom": [10.5, 10.5, 28.0], "elements": "O Si Si Si O O O Si O O O Si Si O Si O Si Si Si O Si O O Si O O O Si Si O O O O O Si O O Si O O Si O O O O Si O O Si O O O O Si O Si O O O Si Si O O Si O O O O O O O O O O O O O O O Hf O O O Hf O O O Hf O O Hf O Hf O O O O Hf O O O Hf O O Hf O O Hf Hf Hf O O O Hf O Hf O O O O O Hf Hf Hf Hf O O O Hf Hf O O Hf O O O Hf Hf Hf O Hf O O O O O O O O Y Ba Ba Y", "tags": "001111000001101110010001101001100011101001111100110101001111100011011110122121111112121212212111211222211221211221212212121221111222122211212221111111111", "positions_angstrom": [[3.377, 3.662, 5.876], [4.443, 4.417, 6.859], [7.137, 6.543, 9.046], [2.639, 5.448, 15.303], [8.263, 9.529, 11.802], [1.891, 6.79, 12.061], [4.053, 10.207, 8.324], [3.452, 9.07, 7.321], [10.32, 10.194, 5.689], [0.429, 7.787, 6.972], [9.6, 4.135, 7.187], [1.888, 10.351, 13.001], [5.171, 0.602, 9.102], [0.727, 4.237, 5.232], [5.454, 5.016, 11.204], [2.068, 1.383, 12.309], [0.964, 7.911, 11.358], [1.226, 7.245, 8.321], [0.24, 4.218, 8.305], [4.139, 5.906, 11.27], [5.361, 7.169, 6.804], [0.87, 9.965, 8.144], [9.397, 2.346, 5.198], [8.466, 8.017, 11.374], [0.794, 1.244, 9.955], [4.699, 8.564, 6.417], [8.035, 2.236, 10.589], [9.644, 3.925, 5.6], [10.428, 0.563, 8.819], [1.597, 9.359, 11.722], [8.922, 0.133, 9.345], [4.219, 6.012, 6.737], [7.773, 5.666, 7.831], [6.551, 6.678, 5.812], [1.312, 2.186, 11.142], [4.046, 1.626, 9.627], [9.953, 3.876, 9.658], [0.819, 9.331, 6.644], [9.552, 5.428, 16.499], [2.749, 7.837, 8.159], [1.814, 3.294, 6.078], [8.161, 7.541, 9.805], [6.904, 0.328, 16.965], [3.319, 10.236, 13.724], [6.173, 4.822, 12.644], [3.416, 6.573, 12.573], [6.019, 4.172, 6.467], [0.948, 5.666, 8.417], [7.531, 0.903, 9.719], [6.178, 0.115, 10.356], [9.992, 1.498, 7.566], [7.486, 7.014, 12.21], [1.41, 1.772, 5.668], [3.779, 3.186, 9.759], [2.364, 9.515, 6.193], [7.235, 5.285, 6.322], [6.19, 7.569, 15.2], [2.3, 3.313, 10.47], [0.8, 7.816, 9.757], [9.174, 3.356, 10.973], [7.632, 5.541, 12.832], [4.112, 3.984, 8.384], [5.928, 7.349, 8.332], [10.37, 1.303, 5.984], [6.502, 5.465, 10.077], [10.444, 2.765, 11.844], [1.483, 3.366, 7.676], [9.966, 7.587, 11.854], [6.532, 1.28, 8.395], [8.618, 4.529, 11.929], [4.906, 3.533, 10.876], [8.346, 4.826, 5.205], [8.139, 5.574, 14.316], [3.343, 4.941, 20.767], [10.342, -0.31, 20.764], [7.503, 2.87, 17.535], [6.842, 7.468, 20.576], [8.601, 1.494, 14.964], [1.672, 5.688, 18.901], [3.133, 9.691, 18.099], [5.14, 3.474, 18.535], [5.056, 0.595, 18.811], [0.643, 10.19, 13.997], [10.343, 3.467, 22.152], [8.563, 5.596, 19.017], [8.591, 2.173, 22.524], [4.361, 2.196, 15.929], [1.593, 0.804, 21.046], [9.145, 8.316, 14.968], [5.092, 7.426, 22.532], [3.343, 3.466, 22.149], [6.203, -0.185, 13.994], [5.094, 0.803, 21.046], [3.654, 5.597, 16.633], [7.14, 8.031, 17.505], [3.921, 8.522, 16.163], [3.341, 2.214, 20.563], [6.703, 9.632, 18.566], [1.548, 0.218, 19.009], [1.596, 4.613, 22.583], [3.343, -0.312, 20.76], [8.593, 6.059, 21.064], [1.592, 2.173, 22.517], [6.655, 5.574, 16.82], [3.42, 4.7, 18.548], [8.593, 9.87, 22.58], [10.344, 4.943, 20.771], [5.234, 7.175, 17.077], [10.342, 8.723, 22.159], [-0.039, 9.484, 18.676], [10.136, -0.259, 16.874], [5.093, 2.172, 22.518], [10.335, 2.218, 20.565], [8.918, 1.364, 16.879], [5.093, 4.612, 22.582], [8.148, 6.924, 15.984], [10.334, 7.47, 20.577], [8.59, 7.427, 22.538], [8.62, 0.086, 18.939], [6.841, 2.216, 20.564], [2.098, 3.899, 15.26], [8.592, 0.806, 21.049], [6.863, 4.589, 18.473], [5.095, 6.055, 21.06], [6.844, 3.465, 22.152], [9.73, 7.775, 17.624], [5.128, 5.935, 18.896], [4.244, 7.884, 12.882], [4.879, 8.929, 14.418], [3.343, 8.721, 22.155], [6.845, 4.941, 20.768], [1.594, 9.868, 22.577], [10.303, 6.007, 18.163], [5.092, 9.868, 22.578], [1.59, 7.427, 22.53], [8.595, 4.614, 22.584], [5.619, 1.905, 17.382], [2.124, 2.198, 16.474], [6.843, 8.721, 22.158], [0.122, 2.409, 16.653], [1.593, 6.056, 21.06], [6.844, -0.312, 20.764], [3.34, 7.466, 20.575], [2.55, 0.257, 16.552], [3.446, 5.576, 13.86], [4.89, 8.623, 18.499], [2.523, 3.051, 18.094], [1.495, 6.567, 15.366], [1.625, 8.446, 17.882], [0.8, 8.672, 15.71], [4.869, 1.929, 13.444], [10.04, 3.825, 14.546], [8.407, 10.071, 13.929]]}, "run_times": ["melt and quench of 2 cells with the learned potential PET-MAD, 64 runs (153 atoms): 1,870 to 5,090 s each on 4 vCPUs (AMD EPYC, Intel Xeon).", "r²SCAN relaxation, 128 runs (153 atoms): 103 to 1,250 s each on 16 vCPUs (AMD EPYC, Intel Xeon).", "HSE06 single point, 4 runs (153 atoms): 381 to 768 s each on 16 vCPUs (AMD EPYC, Intel Xeon)."]}